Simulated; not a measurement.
{"material": "amorphous SiO₂/largely crystalline HfO₂ with an oxide layer of 50% Eu and 50% Nb", "family": "dipole layers between amorphous silica and largely crystalline hafnia", "design": {"dopant": "Eu", "codopant": "Nb", "share": 50}, "added_cations_1e14_per_cm2": {"Eu": 3.63, "Nb": 3.63}, "method": "Learned potentials made this structure. NEP89 quenched the two films, and PET-MAD relaxed them, and then, with every mass set to 25 u, melted the middle of the stack at 5000 K, held it at 3200 K for 4.5 ps, cooled it to 1400 K in 9 ps and then to 100 K, and relaxed it. r²SCAN in VASP at 420 eV (PAW, Γ point, dipole correction) then relaxed it for up to 12 steps, towards 0.12 eV/Å. Atoms tagged 0 stayed where the potentials put them, and those tagged 2 moved as one body. A threshold shift is the vacuum step of a blank, which is the same stack with a layer of HfO₂, less this stack's. The learned potential is poor for open 4f shells, so it melted Y in place of Eu, and only the DFT relaxation tells the two apart. There Eu is trivalent, with its 4f electrons held in the core, so their levels are left out of the gap. Our DFT code has no PAW file of Eu, Gd or Yb with 4f in the core, so VASP calculated these cells. The undoped ones are our DFT code's.", "check_against_measurements": "This method missed its check: for six elements, differences between mean shifts were 0.32 V off, where 0.25 was allowed and predicting no change gives 0.44. That supports a large change's direction, and not its size. The other quantities are unchecked. No measured shift was compared for Eu. No measured shift was compared for Nb.", "limits": "There is no silicon channel, gate metal or fixed charge, and the layer was put at the interface by hand. The potentials have no explicit long-range electrostatics. PET-MAD's energies favour large dipoles more than r²SCAN's do, so it probably exaggerates differences between layers. The slab's free faces can set its gap. The melt's height is fixed by an assumed volume for each oxide, which the added thickness mostly repeats.", "note": "This is one small glass. Its step scatters from glass to glass by 0.6 to 1.2 V, depending on the layer, so only the mean of many is a prediction. A state's shares are of its weight inside VASP's PAW spheres, and another division would give other shares.", "zero_of_the_shifts": "The blank only adds HfO₂ to HfO₂, which should shift nothing, yet its vacuum step lies 0.26 ± 0.05 V from that of the stack with no layer, for an unknown cause. So the zero of these shifts is unsure by about that much, and those from the blank were mostly more negative than the measured ones. This layer's mean shift is negative from the blank and positive from the stack with no layer, so the calculation doesn't show which way it moves a threshold.", "threshold_shift_of_all_cells_V": {"mean": -0.213, "standard_error": 0.067, "cells": 127, "mean_from_the_stack_with_no_layer": 0.052}, "r2SCAN": {"vacuum_step_hafnia_less_silica_eV": -1.753, "slab_gap_eV": 2.407, "highest_filled_state_shares": {"O": 0.97, "Si": 0.01, "Hf": 0.0, "Eu": 0.02, "Nb": 0.0}, "lowest_empty_state_shares": {"O": 0.13, "Si": 0.0, "Hf": 0.11, "Eu": 0.0, "Nb": 0.76}, "threshold_shift_V": -0.038, "largest_force_left_eV_per_angstrom": 0.373, "dopants": {"Eu": {"effective_coordination_number": 4.74, "oxygen_bond_angstrom": 2.287, "share_of_its_oxygens_on_Si": 0.52, "share_of_its_oxygens_on_Hf": 0.38}, "Nb": {"effective_coordination_number": 5.42, "oxygen_bond_angstrom": 1.995, "share_of_its_oxygens_on_Si": 0.17, "share_of_its_oxygens_on_Hf": 0.65}}, "Si_O_Si_bridges": 42, "oxygens_on_one_Si": 12, "O_O_bonds": 0}, "structure_from_the_learned_potentials": {"cell_angstrom": [10.5, 10.5, 30.0], "elements": "O O Si O Si O Si O O O O Si O Si O O Si O O O O O O Si O O O O Si O O O Si Si Si O O Si O O Si O Si O O Si Si O O Si O Si Si O Si Si O O O O O O O O O O O Si O O Si Si Hf O O Hf O Hf Hf O O O O O O Hf O Hf O O O O O Hf Hf O Hf Hf O O Hf Hf O O Hf Hf Hf O O Hf O Hf O O O O O O Hf Hf O O O Hf O Hf O O O O O O O O O O O O Hf O O O Hf Hf O Eu Nb O O Nb O O Eu O Eu O O O Nb O O Eu O O O Nb O O", "tags": "111000110001001010101111110011110111101001001100010100001011100110110101222222112212222211212222122111211211212111222212121211211121111121121121111111111111111111111111", "positions_angstrom": [[7.709, 2.604, 10.685], [3.4, 5.728, 10.064], [9.597, 6.812, 10.352], [10.055, 2.446, 9.239], [4.059, 4.326, 6.289], [10.076, 6.903, 8.081], [3.37, 6.627, 11.424], [8.255, 3.398, 13.408], [9.13, 8.247, 6.202], [6.52, 6.773, 8.044], [8.006, 0.011, 6.134], [4.574, 9.33, 10.934], [5.602, 4.932, 6.223], [1.937, 6.441, 5.981], [0.66, 7.426, 10.031], [5.473, 0.71, 6.871], [6.105, 5.458, 12.17], [7.048, 4.171, 8.276], [8.128, 8.96, 12.965], [9.766, 10.467, 7.987], [9.091, 0.193, 10.324], [5.663, 8.374, 10.191], [4.131, 0.27, 10.293], [4.003, 1.724, 9.512], [5.446, 2.427, 9.366], [9.672, 7.023, 12.03], [3.003, 5.303, 5.443], [2.064, 6.485, 7.606], [1.313, 3.408, 15.373], [5.795, 4.284, 13.35], [1.222, 4.407, 9.355], [4.767, 6.35, 12.237], [3.913, 1.186, 6.715], [8.483, 7.433, 13.16], [6.714, 3.432, 9.759], [5.278, 9.812, 12.332], [2.136, 6.254, 12.34], [9.46, 9.825, 6.497], [6.26, 4.758, 10.734], [7.665, 1.368, 8.328], [1.809, 9.397, 6.238], [8.202, 7.589, 9.9], [6.841, 5.403, 7.22], [6.835, 9.361, 8.247], [6.375, 2.948, 15.378], [10.359, 3.834, 10.072], [6.793, 7.977, 9.102], [0.389, 10.054, 5.713], [3.007, 0.001, 6.006], [5.284, 0.283, 13.608], [3.948, 2.685, 5.997], [2.842, 4.407, 9.28], [1.074, 7.456, 8.441], [0.328, 6.162, 5.676], [9.141, 1.09, 9.003], [9.542, 6.713, 6.554], [0.194, 3.782, 14.255], [3.537, 4.511, 7.77], [3.159, 2.996, 10.09], [6.206, 1.604, 13.14], [9.432, 5.21, 10.043], [3.166, 1.264, 8.161], [1.465, 8.93, 7.801], [10.451, 3.536, 11.673], [3.355, 8.278, 11.159], [2.218, 7.992, 5.476], [2.795, 3.779, 14.898], [6.759, 3.025, 13.796], [8.254, 5.712, 6.441], [9.843, 1.412, 13.164], [6.946, 0.243, 7.377], [9.852, 2.997, 13.085], [9.797, 8.854, 24.12], [2.793, 2.356, 22.551], [8.042, 4.76, 24.546], [8.046, 0.946, 23.031], [9.791, 2.358, 22.548], [4.544, 0.946, 23.034], [4.312, 5.11, 18.924], [4.914, 0.53, 17.181], [2.793, 7.604, 22.535], [1.045, 9.998, 24.552], [8.028, 8.902, 20.515], [8.048, 10.002, 24.552], [9.795, 5.077, 22.732], [6.296, 8.855, 24.124], [6.294, 10.331, 22.742], [1.046, 6.192, 23.014], [8.043, 3.797, 20.798], [8.07, 6.402, 20.808], [4.542, 10.002, 24.557], [1.044, 1.677, 20.893], [9.8, 7.604, 22.532], [2.795, 3.61, 24.132], [6.294, 3.613, 24.128], [8.043, 2.316, 24.504], [2.906, 2.438, 20.417], [9.793, 3.611, 24.13], [9.796, 10.331, 22.736], [1.229, 9.583, 13.714], [4.495, 10.381, 19.196], [9.266, 7.225, 16.854], [4.546, 2.314, 24.508], [10.006, 4.021, 19.262], [6.248, 7.694, 20.35], [1.045, 0.945, 23.03], [9.705, 2.413, 20.427], [2.422, 4.064, 19.314], [1.045, 7.556, 24.49], [9.835, 7.813, 20.41], [1.045, 4.754, 24.548], [0.945, 5.22, 18.419], [8.348, 5.495, 17.263], [3.001, 8.914, 18.596], [6.295, 5.078, 22.726], [8.048, 7.562, 24.486], [6.29, 2.357, 22.547], [2.797, 5.075, 22.734], [2.723, 7.767, 20.4], [8.046, 6.195, 23.012], [7.518, 0.41, 17.096], [4.546, 4.759, 24.548], [6.218, 9.055, 18.669], [2.794, 8.853, 24.122], [9.506, 8.913, 18.299], [6.189, 2.12, 17.266], [1.04, 2.311, 24.505], [0.985, 9.017, 20.333], [8.08, 1.156, 20.879], [6.264, 1.105, 19.172], [6.297, 7.608, 22.534], [1.883, 9.644, 16.424], [4.162, 6.054, 16.982], [4.509, 1.158, 20.924], [2.817, 1.068, 18.969], [2.61, 7.245, 15.106], [4.548, 7.561, 24.486], [4.554, 8.906, 20.633], [6.426, 2.598, 20.508], [2.795, 10.329, 22.739], [6.296, 5.985, 19.072], [4.77, 3.597, 17.48], [4.545, 6.194, 23.013], [8.08, 10.354, 19.058], [0.988, 4.122, 16.787], [1.052, 10.247, 18.513], [2.058, 0.146, 14.892], [9.728, 6.452, 18.912], [0.849, 6.95, 17.014], [8.121, 5.09, 19.173], [7.207, 3.377, 18.57], [6.164, 10.127, 14.766], [0.974, 7.35, 13.632], [9.352, 7.152, 14.596], [4.588, 4.568, 15.471], [2.643, 6.476, 18.758], [7.298, 6.339, 12.843], [4.734, 3.646, 20.304], [6.207, 9.442, 16.535], [7.52, 8.147, 16.424], [1.252, 1.74, 15.488], [8.223, 0.489, 12.104], [4.565, 8.533, 16.422], [9.749, 1.033, 18.932], [3.787, 0.591, 14.153], [2.934, 7.564, 16.867], [4.417, 6.394, 20.753], [1.033, 6.496, 20.88]]}, "structure_after_r2SCAN": {"cell_angstrom": [10.5, 10.5, 30.0], "elements": "O O Si O Si O Si O O O O Si O Si O O Si O O O O O O Si O O O O Si O O O Si Si Si O O Si O O Si O Si O O Si Si O O Si O Si Si O Si Si O O O O O O O O O O O Si O O Si Si Hf O O Hf O Hf Hf O O O O O O Hf O Hf O O O O O Hf Hf O Hf Hf O O Hf Hf O O Hf Hf Hf O O Hf O Hf O O O O O O Hf Hf O O O Hf O Hf O O O O O O O O O O O O Hf O O O Hf Hf O Eu Nb O O Nb O O Eu O Eu O O O Nb O O Eu O O O Nb O O", "tags": "111000110001001010101111110011110111101001001100010100001011100110110101222222112212222211212222122111211211212111222212121211211121111121121121111111111111111111111111", "positions_angstrom": [[7.65, 2.672, 10.683], [3.381, 5.702, 10.01], [9.595, 6.825, 10.297], [10.055, 2.446, 9.239], [4.059, 4.326, 6.289], [10.076, 6.903, 8.081], [3.25, 6.612, 11.341], [8.199, 2.884, 13.365], [9.13, 8.247, 6.202], [6.52, 6.773, 8.044], [8.006, 0.011, 6.134], [4.493, 9.28, 10.859], [5.602, 4.932, 6.223], [1.937, 6.441, 5.981], [0.659, 7.424, 10.021], [5.473, 0.71, 6.871], [6.019, 5.554, 12.016], [7.048, 4.171, 8.276], [7.986, 9.089, 12.842], [9.766, 10.467, 7.987], [9.091, 0.244, 10.361], [5.663, 8.35, 10.202], [4.152, 0.247, 10.225], [3.994, 1.717, 9.505], [5.42, 2.442, 9.328], [9.593, 7.1, 11.955], [3.003, 5.303, 5.443], [2.064, 6.485, 7.606], [1.142, 3.436, 15.458], [5.87, 4.383, 13.18], [1.206, 4.382, 9.376], [4.624, 6.348, 12.216], [3.913, 1.186, 6.715], [8.363, 7.56, 12.991], [6.66, 3.466, 9.723], [5.008, 9.752, 12.32], [2.005, 6.198, 12.222], [9.46, 9.825, 6.497], [6.172, 4.839, 10.596], [7.665, 1.368, 8.328], [1.809, 9.397, 6.238], [8.21, 7.603, 9.85], [6.841, 5.403, 7.22], [6.835, 9.361, 8.247], [6.152, 3.0, 15.143], [10.333, 3.827, 10.077], [6.793, 7.977, 9.102], [0.389, 10.054, 5.713], [3.007, 0.001, 6.006], [4.891, 0.467, 13.365], [3.948, 2.685, 5.997], [2.825, 4.376, 9.261], [1.074, 7.456, 8.441], [0.328, 6.162, 5.676], [9.141, 1.09, 9.003], [9.542, 6.713, 6.554], [0.004, 3.859, 14.317], [3.537, 4.511, 7.77], [3.14, 2.975, 10.098], [5.822, 1.751, 12.808], [9.428, 5.21, 10.058], [3.166, 1.264, 8.161], [1.465, 8.93, 7.801], [10.344, 3.46, 11.688], [3.267, 8.228, 10.974], [2.218, 7.992, 5.476], [2.584, 3.701, 14.804], [6.586, 2.993, 13.598], [8.254, 5.712, 6.441], [10.297, 1.371, 13.297], [6.946, 0.243, 7.377], [9.877, 2.962, 13.147], [9.479, 9.169, 23.769], [2.475, 2.672, 22.2], [7.724, 5.076, 24.195], [7.728, 1.261, 22.68], [9.473, 2.674, 22.197], [4.226, 1.261, 22.683], [4.036, 5.392, 18.682], [4.572, 0.78, 16.915], [2.475, 7.919, 22.183], [0.727, 10.313, 24.201], [7.718, 9.202, 20.16], [7.73, 10.318, 24.201], [9.477, 5.392, 22.381], [5.978, 9.17, 23.773], [5.976, 10.646, 22.391], [0.728, 6.507, 22.663], [7.732, 4.072, 20.514], [7.788, 6.722, 20.503], [4.224, 10.317, 24.206], [0.734, 1.99, 20.577], [9.482, 7.92, 22.181], [2.477, 3.925, 23.781], [5.976, 3.928, 23.776], [7.725, 2.632, 24.152], [2.599, 2.736, 20.104], [9.475, 3.926, 23.779], [9.478, 10.646, 22.385], [1.094, 9.518, 13.154], [4.161, 10.684, 18.874], [8.977, 7.502, 16.587], [4.228, 2.63, 24.157], [9.732, 4.34, 19.017], [5.931, 7.989, 20.03], [0.727, 1.26, 22.679], [9.404, 2.696, 20.099], [2.142, 4.439, 19.152], [0.727, 7.871, 24.139], [9.533, 8.174, 20.062], [0.727, 5.07, 24.197], [0.672, 5.579, 18.266], [8.054, 5.769, 16.97], [2.701, 9.25, 18.198], [5.977, 5.393, 22.375], [7.73, 7.877, 24.134], [5.972, 2.672, 22.196], [2.479, 5.39, 22.383], [2.394, 8.135, 20.05], [7.728, 6.51, 22.661], [7.204, 0.659, 16.808], [4.228, 5.074, 24.197], [5.864, 9.29, 18.352], [2.476, 9.168, 23.771], [9.169, 9.219, 17.92], [5.806, 2.385, 16.997], [0.722, 2.627, 24.154], [0.682, 9.324, 19.882], [7.779, 1.45, 20.554], [5.951, 1.346, 18.88], [5.979, 7.923, 22.182], [1.454, 9.707, 15.754], [4.12, 6.397, 16.863], [4.185, 1.447, 20.602], [2.518, 1.401, 18.64], [2.617, 6.883, 14.903], [4.23, 7.876, 24.134], [4.208, 9.195, 20.298], [6.133, 2.865, 20.18], [2.477, 10.644, 22.387], [6.008, 6.269, 18.832], [4.462, 3.889, 17.196], [4.227, 6.509, 22.662], [7.792, 10.662, 18.716], [0.859, 4.407, 16.71], [0.775, 10.653, 17.854], [1.493, 0.394, 14.288], [9.431, 6.786, 18.602], [0.599, 7.219, 16.68], [7.831, 5.366, 18.886], [6.911, 3.614, 18.279], [5.857, 10.52, 14.551], [0.866, 7.34, 13.59], [9.149, 7.292, 14.446], [4.23, 4.966, 15.132], [2.392, 6.799, 18.456], [7.19, 6.497, 12.607], [4.455, 3.901, 19.993], [5.902, 9.668, 16.263], [7.2, 8.338, 16.078], [0.955, 1.817, 15.776], [8.18, 0.639, 12.139], [4.203, 8.823, 15.964], [9.424, 1.344, 18.601], [3.337, 0.803, 13.75], [2.724, 7.747, 16.581], [4.117, 6.702, 20.448], [0.726, 6.8, 20.502]]}, "run_times": ["melt and quench of 2 cells with the learned potential PET-MAD, 64 runs (168 atoms): 2,501 to 6,194 s each on 4 vCPUs (AMD EPYC, Intel Xeon).", "r²SCAN relaxation in VASP, 128 runs (168 atoms): 1,434 to 18,487 s each on 16 vCPUs (AMD EPYC, Intel Xeon).", "HSE06 single point in VASP, 4 runs (168 atoms): 1,682 to 2,807 s each on 16 vCPUs (AMD EPYC, Intel Xeon)."]}